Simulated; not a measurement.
{"formula": "Hf4AlC2O", "space_group": "P-6m2", "property": "relaxed structure and formation energy", "method": {"name": "r²SCAN", "program": "dft", "known_error": "On alloys and other crystals with few anions or none in our tests, it missed measured formation enthalpies by 0.05 eV per atom and volumes by 1.5% on average. Its competing phases and elements may have used any of our builds. Put on one zero, their energies agreed within 0.13 meV per atom in nine of ten, but about one magnetic run in fifty ended in another state."}, "notes": ["A learned potential took the relaxation's first steps, and DFT finished it. No distortion of lower symmetry was looked for, except any that an order of spins or orbitals brings, so the crystal may be unstable against one.", "The values with spin–orbit coupling rest on a further run, with no atom moved. All the others leave it out.", "The hull is built from a list of measured and predicted phases of these elements, in the same method. Most of those were relaxed by a learned potential and then loosely by DFT, which in a few left the potential's cell as it was.", "In our tests the cohesive energies of 22 transition metals missed by 0.4 eV per atom on average, and a compound carries its elements' errors in proportion.", "The states at the Fermi level are averaged over about 0.1 eV.", "A label such as Hf1 counts that element's sites, in the structure's order.", "Our list of phases has no other structure of this formula, so none was compared."], "structure": {"cell": {"a": 3.23, "c": 12.705}, "sites": [["Hf", "2g", 0, 0, 0.3792], ["Hf", "2h", "1/3", "2/3", 0.1828], ["Al", "1a", 0, 0, 0], ["C", "2i", "2/3", "1/3", 0.2855], ["O", "1d", "1/3", "2/3", 0.5]], "relaxed_in": "r²SCAN", "before_relaxation": {"source": "a calculated one from the Open Quantum Materials Database", "space_group": "P-6m2", "cell": {"a": 3.235, "c": 12.72}, "sites": [["Hf", "2g", 0, 0, 0.3792], ["Hf", "2h", "1/3", "2/3", 0.183], ["Al", "1a", 0, 0, 0], ["C", "2i", "2/3", "1/3", 0.2844], ["O", "1d", "1/3", "2/3", 0.5]]}}, "values": {"formation_energy_eV_per_atom": -1.33, "energy_above_hull_meV_per_atom": 80, "cohesive_energy_eV_per_atom": 7.22, "band_gap_eV": 0.0, "states_at_fermi_level_per_eV_per_atom": 0.28, "unenhanced_sommerfeld_coefficient_mJ_per_K2_per_mol_of_atoms": 0.66, "density_g_per_cm3": 11.3, "volume_Å3_per_atom": 14.35, "magnetic_order": "none", "formation_energy_with_spin_orbit_eV_per_atom": -1.329, "band_gap_with_spin_orbit_eV": 0.0, "states_at_fermi_level_with_spin_orbit_per_eV_per_atom": 0.28, "dimensions_of_bonding": 3, "is_polar": false, "nearest_neighbours_Å": {"Hf–C": 2.21, "Hf–O": 2.42, "Hf–Al": 2.98}, "neighbours": {"Hf1": "3 C at 2.21 Å, 3 O at 2.42 Å and 10 Hf (1 at 3.07, 3 at 3.12 and 6 at 3.23 Å) [HfC₃O₃ octahedron, angles 84 to 94°]", "Hf2": "3 C at 2.28 Å, 3 Al at 2.98 Å and 9 Hf (3 at 3.12 and 6 at 3.23 Å)", "Al": "6 Hf at 2.98 Å and 6 Al at 3.23 Å [anticuboctahedron]", "C": "6 Hf (3 at 2.21 and 3 at 2.28 Å)", "O": "6 Hf at 2.42 Å"}, "lowest_mixture_of_other_formulas": [{"formula": "Hf6C5O", "space_group": "C2/m", "share_of_atoms": 0.6, "formation_energy_eV_per_atom": -1.422, "structure_is_from": "Alexandria"}, {"formula": "Hf4Al3", "space_group": "P6/mmm", "share_of_atoms": 0.271, "formation_energy_eV_per_atom": -0.446, "structure_is_from": "the Materials Project"}, {"formula": "HfO2", "space_group": "P2_1/c", "share_of_atoms": 0.113, "formation_energy_eV_per_atom": -3.802, "structure_is_from": "the Materials Project"}, {"formula": "Hf6Al7", "space_group": "R-3m", "share_of_atoms": 0.016, "formation_energy_eV_per_atom": -0.489, "structure_is_from": "Alexandria"}], "energy_above_that_mixture_meV_per_atom": 80}, "notes_on_the_results": {"notes": ["Through its 3 C and 3 O, Hf1 shares a face with 1 Hf, edges with 9 Hf, and corners with 9 Hf (Hf–O/C–Hf 135 to 178°). Through its 3 C, Hf2 shares edges with 3 Hf, and corners with 9 Hf (Hf–C–Hf 90 to 178°). That count leaves out Al.", "The formation energy is relative to hcp Hf, fcc Al, graphite and O₂ molecules.", "No lower state came from starting with parallel spins."]}, "run_times": {"relaxation_and_ground_state": ["The learned potential PET-MAD, first guess at the structure, which DFT may not use (8 atoms): 11 s on 4 vCPUs (Intel Xeon).", "r²SCAN single point, 5 runs (8 atoms): from 9 s (98 k-points, spin-polarised) to 19 s (900 k-points) on 4 vCPUs (AMD EPYC), summing to 69 s.", "r²SCAN relaxation (8 atoms, 432 k-points, 5 steps): 19 s on 4 vCPUs (AMD EPYC).", "r²SCAN relaxation (8 atoms, 900 k-points, 4 steps): 19 s on 16 vCPUs (Intel Xeon).", "r²SCAN single point with band energies (8 atoms, 432 k-points, bands at 184 k-points): 24 s on 4 vCPUs (AMD EPYC).", "r²SCAN single point with density of states (8 atoms, 243 k-points, 1,944-point k-mesh for the density of states): 20 s on 4 vCPUs (AMD EPYC).", "r²SCAN+SOC single point with density of states (8 atoms, 243 k-points, 1,944-point k-mesh for the density of states): 23 s on 16 vCPUs (Intel Xeon).", "Together these used 21 vCPU-minutes."]}}